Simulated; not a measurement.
{"formula": "AcCoAsO6", "space_group": "C2", "property": "relaxed structure and formation energy", "method": {"name": "r²SCAN+U (U = 2.3 eV on Co)", "program": "dft", "known_error": "On oxides and halides with a U in our tests, it missed measured formation enthalpies by 0.03 eV per atom and volumes by 1% on average."}, "notes": ["A learned potential took the relaxation's first steps, and DFT finished it. No distortion of lower symmetry was looked for, except any that an order of spins or orbitals brings, so the crystal may be unstable against one.", "The values with spin–orbit coupling rest on a further run, with no atom moved and the spins started along c. All the others leave it out.", "The hull is built from a list of measured and predicted phases of these elements, in the same method. Most of those were relaxed by a learned potential and then loosely by DFT, which in a few left the potential's cell as it was.", "The energies of the metals with a U, and of O₂, F₂ and Cl₂, each have a shift that is fitted to measured formation enthalpies.", "A label such as O1 counts that element's sites, in the structure's order.", "The crystal's structure is within 0.1 Å of space group P312.", "Our list of phases has no other structure of this formula, so none was compared.", "Actinium has no stable isotope, so this crystal is radioactive.", "Its gap is called direct or indirect in the zone of the magnetic cell, which is twice as large as the crystal's primitive cell and folds its bands.", "In our tests on oxides, the gap in r²SCAN with a U missed measured ones by 0.5 eV on average, and was about as often too wide as too narrow.", "r²SCAN+U can choose the wrong magnetic order, or give one to a crystal that really has none.", "With a U, an order of the d orbitals can distort a crystal far more than it really does."], "caution": "Some of these results are doubtful; see the notes after them.", "values": {"formation_energy_eV_per_atom": -2.063, "energy_above_hull_meV_per_atom": 107, "band_gap_eV": 1.82, "gap_is_direct": true, "least_direct_gap_eV": 1.82, "density_g_per_cm3": 6.7, "volume_Å3_per_atom": 12.59, "magnetic_order": "antiferromagnetic", "kind_of_order_is_decided_in_this_method": true, "net_moment_μB_per_formula_unit": 0.0, "formation_energy_with_spin_orbit_eV_per_atom": -2.062, "band_gap_with_spin_orbit_eV": 1.81, "dimensions_of_bonding": 3, "is_polar": false, "nearest_neighbours_Å": {"As–O": 1.82, "Co–O": 1.84, "Ac–O": 2.51}, "neighbours": {"Co": "6 O (2 at 1.84 and 4 at 1.89 Å) [CoO₆ octahedron, angles 77 to 102°]", "Ac": "6 O (4 at 2.51 and 2 at 2.54 Å) [AcO₆ octahedron, angles 81 to 99°; 6 more O at 3.41 to 3.47 Å]", "As": "6 O (2 at 1.82, 2 at 1.83 and 2 at 1.85 Å) [AsO₆ octahedron, angles 81 to 100°]", "O1": "1 As at 1.82 Å, 1 Co at 1.89 Å (As–O–Co 101°) and 1 Ac at 2.51 Å", "O2": "1 As at 1.83 Å, 1 Co at 1.89 Å (As–O–Co 99°) and 1 Ac at 2.51 Å", "O3": "1 Co at 1.84 Å, 1 As at 1.85 Å (Co–O–As 100°) and 1 Ac at 2.54 Å"}, "shortest_distances_of_other_pairs_Å": {"Co–Ac": 3.9}, "lowest_mixture_of_other_formulas": [{"formula": "AcAsO4", "space_group": "P2_1/c", "share_of_atoms": 0.667, "formation_energy_eV_per_atom": -2.746, "structure_is_by_analogy": true}, {"formula": "Co3O4", "space_group": "Fd-3m", "share_of_atoms": 0.259, "formation_energy_eV_per_atom": -1.309, "structure_is_from": "the Materials Project"}, {"formula": "O2", "share_of_atoms": 0.074}], "energy_above_that_mixture_meV_per_atom": 107}, "structure": {"cell": {"a": 4.945, "b": 8.491, "c": 5.396, "beta": 90.65}, "sites": [["Co", "2a", 0, 0, 0], ["Ac", "2b", 0, 0.3311, 0.5], ["As", "2a", 0, 0.6626, 0], ["O", "4c", 0.1131, 0.8264, 0.1939], ["O", "4c", 0.1875, 0.5238, 0.1948], ["O", "4c", 0.1977, 0.1363, 0.1945]], "relaxed_in": "r²SCAN+U (U = 2.3 eV on Co)", "before_relaxation": {"source": "a calculated one from the Alexandria database", "space_group": "P312", "cell": {"a": 4.986, "c": 5.399}, "sites": [["Co", "1a", 0, 0, 0], ["Ac", "1d", "1/3", "2/3", 0.5], ["As", "1e", "2/3", "1/3", 0], ["O", "6l", 0.3377, 0.056, 0.8026]]}}, "notes_on_the_results": {"notes": ["The lowest orders that were compared lie within 1 meV per magnetic atom of each other, so in this method the crystal would order only below about 10 K, if at all, unless other pairs of spins couple more strongly.", "The crystal's relaxation began in space group P312 with 9 atoms in the primitive cell, and didn't keep that symmetry.", "Through its 6 O, Co shares edges with 3 As, and corners with 6 Ac. Through its 6 O, Ac shares corners with 6 Co and 6 As. Through its 6 O, As shares edges with 3 Co, and corners with 6 Ac.", "The formation energy is relative to Co's fitted energy, fcc Ac, black As (not its usual form) and O₂'s fitted energy.", "Occupations of the d shells' natural orbitals, out of 1 for each spin, with U = 2.3 eV on Co: Co, majority 1.00 × 2, 0.99, 0.54, 0.52 and minority 0.99 × 2, 0.46, 0.37, 0.22.", "The electrons with a U may settle in several states, and this is the lowest that a search found in this cell. The orbitals with a U have less symmetry than the starting structure, and the atoms were free to follow."]}, "run_times": {"relaxation_and_ground_state": ["The learned potential PET-OMat, first guess at the structure, which DFT may not use (9 atoms): 5 s on 4 vCPUs (AMD EPYC).", "r²SCAN+U single point, 27 runs: from 16 s (9 atoms, 60 k-points, light settings) to 7.1 min (9 atoms, 72 k-points, spin-polarised) on 4 vCPUs (Intel Xeon), summing to 37 min.", "r²SCAN+U single point, 5 runs (spin-polarised): from 32 s (18 atoms, 90 k-points, light settings) to 84 s (18 atoms, 192 k-points) on 16 vCPUs (Intel Xeon), summing to 3.8 min.", "r²SCAN+U search for the lowest filling of the orbitals, 4 runs (spin-polarised, light settings): from 25 s (18 atoms, 12 k-points) to 3.5 min (9 atoms, 3×3×3 k-mesh) on 4 vCPUs (Intel Xeon), summing to 6.8 min.", "r²SCAN+U relaxation (9 atoms, 96 k-points, spin-polarised, 8 steps): 4.0 min on 4 vCPUs (Intel Xeon).", "r²SCAN+U relaxation, 10 runs (spin-polarised): from 46 s (9 atoms, 360 k-points, 2 steps) to 42 min (18 atoms, 147 k-points, 21 steps) on 16 vCPUs, summing to 90 min.", "r²SCAN+U single point with band energies, 2 runs (18 atoms, 192 k-points, spin-polarised): 2.1 min (bands at 5 k-points) and 3.0 min (bands at 105 k-points) on 16 vCPUs (Intel Xeon).", "r²SCAN+U single point with band energies (18 atoms, 32 k-points, bands at 12 k-points, spin-polarised): 2.2 min on 4 vCPUs (Intel Xeon).", "r²SCAN+U+SOC single point with band energies (18 atoms, 32 k-points, bands at 12 k-points): 2.7 min on 16 vCPUs (Intel Xeon).", "Together these used 30 vCPU-hours."]}}